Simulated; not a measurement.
{"formula": "Mg3MnO4", "space_group": "Pmmm", "property": "phonon spectrum", "method": {"name": "harmonic phonons by finite displacements in r²SCAN+U", "program": "The DFT code for the forces and phonopy 4.13 for the interpolation, with our own scripts for the force constants and sums", "known_error": "In our tests of r²SCAN on magnetic insulators, mostly with a U, the highest optical frequency at Γ, without any longitudinal shift, was typically 1% from the measured one and at worst 35% (17 crystals), and the entropy, which lacks the spins' part, up to 22% too low (4)."}, "notes": ["The force constants are from frozen waves at 9 distinct wavevectors, on a superlattice that is at least 10 Å across.", "The LO–TO splitting is from Born charges and ε∞ found by perturbation theory with PBEsol+U, on the crystal as relaxed in PBEsol+U, with a U of 3.9 eV on Mn, so the longitudinal modes and the highest frequency are less sure than the rest.", "The optical frequencies at Γ are without the shift of the longitudinal modes.", "The sums over the modes are given whether or not the crystal survives to each temperature, and leave out anharmonicity, thermal expansion and the spins' part.", "An instability between the calculated wavevectors could be missed, as could a weak one to a uniform strain.", "The Debye temperature is that of a Debye spectrum with the same mean frequency, and can lie far from the usual one, which rests on the sound waves.", "The dispersion's lines are in the reciprocal axes of the conventional cell, and run from Γ up to the wave that doubles the primitive cell. A point with * is interpolated, which is least sure for the lowest branches, and can make a real mode imaginary. At ζ = 0 the longitudinal modes have their shift for that direction.", "Wavevectors q are in the reciprocal axes of the conventional cell.", "The remaining notes are on the crystal's structure and ground state.", "In our tests on oxides of divalent Mn or Ni, the gap in r²SCAN with a U was mostly too narrow, by up to 1.8 eV.", "r²SCAN+U can choose the wrong magnetic order, or give one to a crystal that really has none."], "values": {"has_imaginary_modes": false, "highest_frequency_cm-1": 675, "optical_frequencies_at_gamma_cm-1": [178, 232, 235, 241, 272, 302, 303, 337, 343, 364, 366, 378, 385, 397, 397, 428, 430, 458, 523, 537, 589], "highest_longitudinal_frequency_at_gamma_cm-1": 665, "frequencies_at_zone_boundary_cm-1": {"q = (0, 0, 1/2)": [117, 129, 138, 160, 205, 214, 240, 284, 311, 320, 324, 351, 371, 372, 374, 380, 384, 420, 450, 479, 499, 499, 621, 675], "q = (0, 1/2, 0)": [141, 155, 205, 206, 217, 243, 247, 251, 279, 300, 305, 309, 356, 362, 366, 388, 395, 418, 472, 483, 535, 565, 582, 621], "q = (0, 1/2, 1/2)": [144, 176, 202, 220, 225, 235, 239, 240, 316, 330, 332, 338, 359, 368, 381, 384, 391, 394, 412, 412, 553, 586, 596, 634], "q = (1/2, 0, 0)": [178, 190, 200, 240, 272, 274, 298, 301, 319, 334, 362, 382, 383, 397, 398, 406, 420, 421, 427, 468, 500, 520, 561, 582], "q = (1/2, 1/2, 0)": [184, 191, 216, 250, 292, 297, 311, 311, 314, 341, 352, 355, 357, 358, 387, 452, 453, 462, 477, 483, 502, 502, 542, 580], "q = (1/2, 0, 1/2)": [184, 192, 204, 281, 286, 287, 291, 297, 307, 355, 382, 387, 388, 392, 396, 399, 420, 422, 444, 467, 473, 531, 553, 554], "q = (1/2, 1/2, 1/2)": [188, 194, 218, 268, 273, 297, 309, 333, 340, 342, 359, 366, 370, 399, 405, 410, 441, 449, 468, 481, 482, 528, 532, 564]}, "dispersion_cm-1": {"(ζ, 0, 0)": {"ζ = 0": [0, 0, 0, 186, 232, 235, 241, 272, 302, 323, 337, 343, 364, 366, 378, 397, 397, 423, 428, 458, 523, 537, 589, 652], "ζ = 1/8*": [64, 76, 116, 201, 227, 234, 257, 298, 300, 336, 343, 348, 359, 372, 385, 393, 395, 422, 438, 456, 517, 528, 575, 650], "ζ = 1/4*": [124, 145, 182, 221, 237, 258, 278, 288, 336, 351, 354, 355, 361, 373, 389, 399, 400, 420, 451, 466, 500, 515, 550, 640], "ζ = 3/8*": [167, 183, 197, 224, 262, 278, 281, 322, 327, 330, 363, 370, 378, 383, 384, 401, 421, 428, 438, 479, 490, 516, 542, 613], "ζ = 1/2": [178, 190, 200, 240, 272, 274, 298, 301, 319, 334, 362, 382, 383, 397, 398, 406, 420, 421, 427, 468, 500, 520, 561, 582]}, "(0, ζ, 0)": {"ζ = 0": [0, 0, 0, 178, 232, 237, 241, 272, 302, 303, 337, 364, 366, 377, 385, 397, 397, 428, 430, 447, 509, 537, 589, 653], "ζ = 1/8*": [54, 54, 80, 179, 226, 234, 242, 271, 287, 302, 346, 363, 371, 372, 385, 389, 408, 428, 430, 438, 512, 540, 591, 650], "ζ = 1/4*": [101, 103, 156, 184, 214, 229, 246, 266, 268, 301, 345, 359, 360, 361, 386, 396, 398, 425, 444, 444, 526, 543, 594, 641], "ζ = 3/8*": [131, 140, 195, 206, 211, 240, 249, 252, 255, 300, 320, 336, 357, 363, 373, 387, 397, 420, 463, 470, 540, 548, 589, 628], "ζ = 1/2": [141, 155, 205, 206, 217, 243, 247, 251, 279, 300, 305, 309, 356, 362, 366, 388, 395, 418, 472, 483, 535, 565, 582, 621]}, "(0, 0, ζ)": {"ζ = 0": [0, 0, 0, 178, 235, 235, 241, 272, 302, 303, 343, 357, 364, 378, 385, 397, 397, 415, 430, 458, 522, 523, 589, 665], "ζ = 1/8*": [32, 39, 62, 175, 228, 234, 241, 276, 304, 306, 344, 350, 366, 377, 385, 393, 397, 418, 429, 463, 515, 521, 595, 666], "ζ = 1/4*": [64, 77, 120, 166, 208, 223, 253, 281, 307, 314, 333, 347, 371, 375, 384, 384, 392, 426, 427, 474, 501, 516, 608, 670], "ζ = 3/8*": [94, 113, 148, 173, 182, 216, 255, 284, 310, 320, 321, 350, 372, 376, 377, 381, 384, 422, 441, 487, 487, 509, 617, 674], "ζ = 1/2": [117, 129, 138, 160, 205, 214, 240, 284, 311, 320, 324, 351, 371, 372, 374, 380, 384, 420, 450, 479, 499, 499, 621, 675]}}, "density_of_states": {"bin_width_cm-1": 40, "percent_of_modes": [0, 0, 1, 3, 8, 6, 8, 9, 12, 19, 10, 7, 5, 4, 3, 3, 1]}, "mean_frequency_cm-1": 361, "mean_frequency_by_element_cm-1": {"Mg": 332, "Mn": 213, "O": 420}, "debye_temperature_of_the_mean_frequency_K": 693, "widest_gap_cm-1": 0, "zero_point_energy_meV_per_atom": 67.2, "vibrational_free_energy_meV_per_atom": {"50 K": 67, "100 K": 67, "200 K": 61, "298 K": 48, "600 K": -27, "1000 K": -183}, "vibrational_entropy_J_per_K_mol_atoms": {"50 K": 0.3, "100 K": 2.1, "200 K": 9.1, "298 K": 15.9, "600 K": 31.0, "1000 K": 43.2}, "isochoric_heat_capacity_J_per_K_mol_atoms": {"50 K": 0.9, "100 K": 5.5, "200 K": 14.7, "298 K": 19.3, "600 K": 23.3, "1000 K": 24.3}, "isochoric_specific_heat_at_298_K_J_per_g_K": 0.803, "mean_on_site_force_constant_N_per_m": {"Mg": 172, "Mn": 171, "O": 177}, "rms_displacement_along_one_axis_at_298_K_Å": {"Mg": 0.066, "Mn": 0.066, "O": 0.067}, "rms_displacement_along_one_axis_at_0_K_Å": {"Mg": 0.048, "Mn": 0.04, "O": 0.052}, "rms_displacement_by_axis_at_298_K_Å": {"Mg": {"a": 0.066, "b": 0.068, "c": 0.066}, "Mn": {"a": 0.07, "b": 0.061, "c": 0.066}, "O": {"a": 0.067, "b": 0.067, "c": 0.066}}}, "structure": {"cell": {"a": 3.011, "b": 4.275, "c": 6.062}, "sites": [["Mg", "1a", 0, 0, 0], ["Mg", "2t", 0.5, 0.5, 0.2457], ["Mn", "1c", 0, 0, 0.5], ["O", "1e", 0, 0.5, 0], ["O", "1g", 0, 0.5, 0.5], ["O", "2s", 0.5, 0, 0.2368]], "relaxed_in": "r²SCAN+U (U = 1.7 eV on Mn)", "starting_structure": "a calculated one from the Open Quantum Materials Database"}, "ground_state": {"method": "r²SCAN+U", "program": "dft", "energy_above_hull_meV_per_atom": 21, "magnetic_order": "antiferromagnetic"}, "notes_on_the_results": {"notes": ["The zone's boundary is listed only where a wave doubles the cell. The softest mode there has 73% of its kinetic energy on Mn, 14% on O and 13% on Mg, and moves the atoms mostly along a. Mn moves furthest.", "The spectrum has no gap wider than 6 cm⁻¹.", "The forces are those of its calculated antiferromagnetic order at 0 K."]}, "run_times": {"this_property": ["r²SCAN+U single point (16 atoms, 128 k-points, spin-polarised): 28 s on 4 vCPUs (Intel Xeon).", "r²SCAN+U single point, 55 runs (spin-polarised): from 9 s (16 atoms, 128 k-points) to 76 s (32 atoms, 64 k-points) on 16 vCPUs (Intel Xeon), summing to 30 min.", "PBEsol+U single point, 2 runs (16 atoms, spin-polarised): 6 s (63 k-points) and 20 s (245 k-points) on 4 vCPUs (Intel Xeon).", "PBEsol+U relaxation (16 atoms, 63 k-points, spin-polarised, 6 steps): 20 s on 4 vCPUs (Intel Xeon).", "PBEsol+U single point with band energies (16 atoms, 245 k-points, bands at 78 k-points, spin-polarised): 11 s on 16 vCPUs (Intel Xeon).", "PBEsol+U single point with band energies (16 atoms, 245 k-points, bands at 21 k-points, spin-polarised): 19 s on 4 vCPUs (Intel Xeon).", "PBEsol+U DFPT permittivity and Born charges with their ground state (16 atoms, 5×5×5 k-mesh, further k-points of its own for the field's response, spin-polarised): 25 s on 16 vCPUs (Intel Xeon).", "phonopy, phonon spectrum and thermal properties from given force constants (8 atoms): 3 s on 4 vCPUs (AMD EPYC).", "phonopy, phonon density of states from given force constants (8 atoms): 3 s on 4 vCPUs (AMD EPYC).", "phonopy, phonon dispersion from given force constants (8 atoms): 2 s on 4 vCPUs (AMD EPYC).", "Together these used 8.3 vCPU-hours."]}}